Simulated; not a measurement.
{"formula": "Cs3SrCu2Br9", "space_group": "P-3m1", "property": "refractive index and optical absorption", "method": {"name": "r²SCAN+rVV10 by independent particles, moved to HSE06's gap, without excitons, local fields, phonons or spin–orbit coupling", "program": "dft", "known_error": "We have no test on magnets, and in our tests on 54 other crystals with direct gaps over 1.2 eV, it missed the refractive index measured below the gap by 3% on average."}, "notes": ["The onsets share the error of HSE06's gap. In our tests on 44 magnetic insulators of 3d metals, HSE06 missed the measured gap, mostly an edge of absorption, by 0.7 eV on average, and was usually too wide.", "The remaining notes are on the crystal's structure and ground state.", "Without a U, the gap in r²SCAN+rVV10 of a compound with moments on an open d shell can be several times too narrow.", "r²SCAN+rVV10 can choose the wrong magnetic order, or give one to a crystal that really has none."], "caution": "Some of these results are doubtful; see the notes after them.", "values": {"refractive_index_at_long_wavelengths": 3.17, "electronic_permittivity": 10.1, "refractive_index_at_589_nm": 1.36, "refractive_index_at_589_nm_by_polarisation": {"across c": 1.14, "along c": 1.72}, "birefringence_at_long_wavelengths": 0.771, "birefringence_at_589_nm": 0.691, "abbe_number": null, "onset_of_direct_absorption_at_1_per_μm_eV": 0.65, "onset_above_band_gap_eV": 0.0, "onset_of_direct_absorption_at_10_per_μm_eV": 0.84, "direct_absorption_at_589_nm_per_μm": 8.4, "efficiency_of_an_ideal_solar_cell_0.5_μm_thick_by_direct_absorption_percent": 20.1}, "structure": {"cell": {"a": 7.613, "c": 9.438}, "sites": [["Cs", "1a", 0, 0, 0], ["Cs", "2d", "1/3", "2/3", 0.3276], ["Sr", "1b", 0, 0, 0.5], ["Cu", "2d", "1/3", "2/3", 0.8495], ["Br", "3e", 0.5, 0, 0], ["Br", "6i", 0.1772, 0.8228, 0.6888]], "relaxed_in": "r²SCAN+rVV10", "starting_structure": "a calculated one from the Alexandria database"}, "ground_state": {"method": "r²SCAN+rVV10", "program": "dft", "energy_above_hull_meV_per_atom": 56, "magnetic_order": "antiferromagnetic", "kind_of_order_is_decided_in_this_method": false}, "notes_on_the_results": {"notes": ["Every transition is moved up by 0.42 eV, which makes the least direct gap 0.64 eV, as in HSE06. That is also its band gap.", "The transition across r²SCAN+rVV10's least direct gap is weak: its Kane energy 2|p|²/m is 0.15 eV, as a mean over polarisations (0.21 across c and 0.03 along c). No transition at that point up to 3.0 eV higher has a mean Kane energy of 1 eV.", "Some polarisation reaches 1 per μm at 0.64 eV, and at 0.82 eV all of them do, a spread of 0.18 eV. By axis, it is first reached at 0.64 eV across c and 0.68 eV along c.", "Up to 8 eV, the mean ε₂, smoothed by 0.1 eV, has peaks of 18 at 1.0 eV and 1.1 at 3.7 eV.", "Light of 589 nm lies above the direct gap, so the index there is the real part of a complex one, which we haven't tested and which can change fast with the wavelength. The mean index doesn't rise from 656 nm to 486, where it is 1.18 and 1.18, so it has no Abbe number.", "Sunlight (AM1.5G) offers 61.1 mA/cm² above the band gap of 0.64 eV, of which a film 500 nm thick on a mirror, with no reflection at its front, absorbs 58.7. With only the radiative loss of a perfect absorber with that gap, a film's efficiency would be 20.1%. That is as uncertain as the absorption near the edge.", "The shift exceeds the gap that it corrects, so the strength of the absorption near the edge is uncertain. Where that absorption is strong, the index is uncertain too, even at long wavelengths. In a magnet one shift for all transitions is crude, and those within an ion's own shell, which colour many such crystals, are missing. Its magnetic order, with its orbitals, has less symmetry than the given structure, and so adds to any difference between polarisations. Domains, or warmth, would average that part out.", "The order of its spins splits polarisations that the given structure makes alike, so the spread of the onsets is unsure, and the birefringence may owe something to that order.", "The remaining notes are on the crystal's structure and ground state.", "The magnetic order is undecided, since the states that were compared may fill their orbitals differently.", "In its magnetic order, a distortion strains the crystal by up to 1.2% and shifts atoms by up to 0.04 Å, which is averaged out in the structure that is given."]}, "run_times": {"this_property": ["HSE06 single point with band energies, 2 runs (30 atoms, 8 k-points, spin-polarised): 71 s (bands at 5 k-points) and 1.8 min (bands at 7 k-points) on 32 vCPUs (Intel Xeon).", "PBEsol+U single point (30 atoms, 4 k-points, spin-polarised): 27 s on 4 vCPUs (Intel Xeon).", "HSE06 single point (30 atoms, 8 k-points, spin-polarised): 68 s on 32 vCPUs (Intel Xeon).", "r²SCAN+rVV10 single point with independent-particle optics (30 atoms, 48 k-points, 24-point k-mesh for the optics, 312 bands, k·p interpolation between the k-points, spin-polarised): 4.2 min on 16 vCPUs (Intel Xeon).", "r²SCAN+rVV10 single point with independent-particle optics (30 atoms, 48 k-points, 1 k-point for the optics, 49 empty bands, spin-polarised): 86 s on 16 vCPUs (Intel Xeon).", "Together these used 3.7 vCPU-hours."]}}